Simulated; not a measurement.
{"formula": "BaAtCl", "space_group": "Pnma", "property": "electric field gradients and quadrupole couplings", "method": {"name": "r²SCAN+rVV10", "program": "dft", "known_error": "In our tests on 74 crystals, 83 quadrupole couplings of various elements lay typically 10% from the measured ones, and within 25% four times in five, though small ones can be far off."}, "notes": ["The gradients are for atoms at rest. Vzz is the tensor's principal value of largest size. A coupling is the size of eQVzz/h, for the isotope's tabulated quadrupole moment Q (Stone, IAEA, INDC(NDS)-0833, 2021).", "Spin–orbit coupling is left out, which can move the gradients at and beside At. In our tests it moved some heavy elements' by next to nothing, and Bi's in Bi₂Se₃ by over half.", "We haven't compared a gradient at At with measurement, so the known error doesn't cover it.", "The remaining notes are on the crystal's structure and ground state.", "Nearly all the compounds of At from which the hull is built are copies of like elements' compounds, so a missing competing phase is likelier than usual.", "Spin–orbit coupling, left out unless a result names it, is strong in At. In our r²SCAN tests it raised four astatides' formation energies by 0.2 eV per At atom, lowered KAtF₄'s by as much, and narrowed the astatides' gaps by up to 0.9 eV.", "The gap in r²SCAN+rVV10 is typically 20 to 30% too narrow, by our tests.", "With spin–orbit coupling a gap in r²SCAN+rVV10 is usually too narrow, so it needn't be nearer the real one than the gap without."], "structure": {"cell": {"a": 8.683, "b": 5.061, "c": 9.768}, "sites": [["Ba", "4c", 0.2124, 0.25, 0.1173], ["At", "4c", 0.4791, 0.25, 0.8283], ["Cl", "4c", 0.354, 0.25, 0.4323]], "relaxed_in": "r²SCAN+rVV10", "starting_structure": "a guess, made by putting other elements into another crystal's structure, with its cell estimated from like compounds, by learned potentials and a fit to DFT's volumes"}, "values": {"sites": {"Ba": {"Vzz_1e21_V_per_m2": 1.85, "asymmetry": 0.14, "isotope": "137Ba", "quadrupole_coupling_size_MHz": 10.5, "highest_NQR_line_MHz": 5.29}, "At": {"Vzz_1e21_V_per_m2": -15.5, "asymmetry": 0.03}, "Cl": {"Vzz_1e21_V_per_m2": 0.87, "asymmetry": 0.25, "Vzz_axis": "along c", "isotope": "35Cl", "quadrupole_coupling_size_MHz": 1.71, "highest_NQR_line_MHz": 0.865}}}, "ground_state": {"method": "r²SCAN+rVV10", "program": "dft", "energy_above_hull_meV_per_atom": 0, "magnetic_order": "none"}, "notes_on_the_results": {"notes": ["By Löwdin's projections, Cl's p orbital along the axis of Vzz holds 1.83 electrons, and the two across it 1.84 each on average. These counts move charge from anions to cations, so they compare only between sites with like neighbours, and to about 0.03 electron. In our tests an imbalance of under 0.2 electron followed the gradient poorly."]}, "run_times": {"this_property": ["r²SCAN+rVV10 single point with electric field gradients (12 atoms, 90 k-points): 35 s on 4 vCPUs (Intel Xeon).", "r²SCAN+rVV10 single point (12 atoms, 90 k-points): 50 s on 4 vCPUs (Intel Xeon).", "Together these used 5.7 vCPU-minutes."]}}